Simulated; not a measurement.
{"title": "Dissociative adsorption, on bare Si(100), with buckled dimers (p(2×2)): AlCl₃ monomer dissociates at its bond to Cl", "sort": "dissociative adsorption", "process": "Steps of this sort occur in chemical vapour and atomic layer deposition. These molecules and this surface are one of many combinations that were calculated for comparison, and need not be a working process.", "equation": "AlCl₃ → AlCl₂* + Cl*", "notation": "A star marks what is bound to the surface. AlCl₃ arrives as a monomer. Such compounds can form dimers or chains, and the energies leave out what it takes to part those.", "surface": "bare Si(100), with buckled dimers (p(2×2))", "molecules": ["AlCl₃, aluminium trichloride"], "series": [{"series": "on several surfaces: AlCl₃ monomer dissociates at its bond to Cl", "what_changes": "the surface", "here": "bare Si(100), with buckled dimers (p(2×2))"}, {"series": "on bare Si(100), with buckled dimers (p(2×2)): MCl₃ dissociates at its bond to Cl", "what_changes": "the central atom M", "here": "Al (monomer)"}, {"series": "on bare Si(100), with buckled dimers (p(2×2)): AlL₃ dissociates at its bond to L", "what_changes": "the ligand L", "here": "Cl (monomer)"}], "method": {"slab": "The slab was cut from the bulk crystal, with 7 atomic layers and an H-capped back. The lowest 2 layers and their H are held. The cell has r²SCAN+rVV10's own lattice constants. The p(2×2) buckling stands in for the real face's closely related c(4×2). For this record DFT relaxed all but the 32 held atoms of the slab's 72 (Si₅₆H₁₆), in a periodic cell of 10.87 by 10.87 Å at 90° (1.18 nm²) that is 27.5 Å high. Any DFT that went into making the slab beforehand, as for its lattice constants, was done in our DFT code, another plane-wave PAW code.", "dft": "Plane-wave PAW DFT in VASP 6.6.1, with a cutoff of 500 eV, a 2×2 mesh of k-points shifted from Γ by 0.5 and 0.5 of a step, Gaussian smearing of 0.01 eV and a dipole correction. Each gas is one molecule in a box, at the same cutoff. The PAW datasets are VASP's Al, Cl_h, H_GW and Si, whose projectors are applied in real space on slabs. Structures were converged on r²SCAN+rVV10's own forces, to 0.03 eV/Å unless a doubt says otherwise, by our optimiser, in which a learned potential only chooses the next point. Each energy is then a single point from a fresh start, with its total moment held at a whole number. Where a closed shell on a slab had orbitals that polarise easily, or a narrow gap, a start with opposed moments was tried too, and a triplet if that won, if the gap was narrow or, in r²SCAN+rVV10, if one atom had filled and empty levels close together. A molecule with a small gap was tried at other total moments. Other methods began from r²SCAN+rVV10's moments, and on a slab kept an open shell's total. The lowest state is given, and that search can miss a lower one. The values in HSE06-D3(BJ), rev-vdW-DF2 and RPBE are such single points on r²SCAN+rVV10's structures, and not those methods' own minima or saddles. RPBE has no dispersion term, so can put a state that dispersion binds, as it does a large adsorbed molecule, far too high. Short launches in RPBE start each run, seed its spins, and print the charges of r²SCAN+rVV10's orbitals, which they then hold still. Their energies and forces, of which VASP can warn, aren't used.", "search": "Paths were searched with the potential PET-MAD (PET-MAD-S 1.6, learned from r²SCAN without spin), with D3(BJ) added. From 8 choices of reacting atoms it relaxed 191 poses with the bonds half made, tried to climb from 11 of them to saddles, and drove the bonds from 20 other starts, and found 12 paths, repeats included. The choices were of these sorts: with the molecule's Al brought to a Si atom bonded to three Si, and its Cl to a Si atom bonded to three Si, across the bond between those; with the molecule's Al brought to a Si atom bonded to three Si, and its Cl to a Si atom bonded to three Si. A second learned potential made 126 further searches for saddles and relaxed 200 poses of the adsorbed gas. 5 of the lowest paths were then tried in DFT. The record gives one that runs downhill from the gas if there is one, and otherwise the lowest, preferring those without side reactions. Each saddle has a negative curvature in DFT, and was followed down on both sides. A lower path, or another reaction altogether, may exist. Any barrier between the gas and the path's start wasn't searched for in DFT.", "zero_point_terms": "They are harmonic, from the vibrations of 11 atoms at and around the reacting bonds, with all the others held. Each is for r²SCAN+rVV10's own states, and needn't suit a method whose value is between others. DFT's are from central differences of 0.03 Å, which soften the turning of an X–H, so that a free H₂'s or HF's reads up to about 200i cm⁻¹. "}, "known_errors": ["This sort of step missed our check against measurements. Against 2 measured activation energies of water's and methanol's sticking on Si(001), with zero-point terms added, r²SCAN+rVV10 was off by 0.45 eV on average (123% of their mean size), and too low in each. On the same structures the error was 0.27 eV (74%) in HSE06-D3(BJ), 0.33 eV (92%) in rev-vdW-DF2, 0.15 eV (40%) in RPBE. An apparent activation energy of sticking is only a rough measure of the saddle's energy from the gas. No precursor was checked. These checks, and any counts of repeated searches, are from calculations in our DFT code, another code. On our DFT code's structures for 81 cases, VASP's barriers and energies differed from that code's by a mean 0.016 eV in r²SCAN+rVV10 (1.4% of their mean size), by 0.009 eV or less in HSE06-D3(BJ) and RPBE (under 1%), and by 0.031 eV in rev-vdW-DF2 (3%). In the 38 quickest of 64 cases that were repeated whole, r²SCAN+rVV10's values differed by a median 0.013 eV (1%). But three of those searches ended with another path or site, and had values up to fourfold, or 1.5 eV, apart.", "In 97 random steps of this kind, searched with one potential, a second search with twice the tries found a path more than 0.1 eV lower, or one with no barrier, in 16, where barriers averaged 0.9 eV. Three slower ones hadn't ended, and neither search can find a mechanism that wasn't among its routes.", "In our DFT code, a finer k-mesh moved barriers and reaction energies by under 0.01 eV on average (under 1%), and by 0.17 eV at most.", "Energies are electronic ones, extrapolated to no smearing, with no zero-point, thermal or entropy terms and no spin–orbit coupling. They hold for this slab and coverage, and the slab's size wasn't varied for this case."], "doubts": ["Some of these results are doubtful; see the notes after them."], "reacting_bonds": {"site_and_mechanism": "with the molecule's Al brought to a Si atom bonded to three Si, and its Cl to a Si atom bonded to three Si", "bonds_to_form": ["Al73–Si50", "Cl74–Si49"], "bonds_to_break": ["Al73–Cl74"]}, "outcome": "One saddle was found on the path.", "values": [{"quantity": "barrier", "definition": "The energy of the saddle less that of the adsorbed complex. The path itself starts 0.16 eV above the latter, and no barrier between those two was calculated.", "eV": null}, {"quantity": "saddle's energy from the gas", "definition": "The energy of the saddle less that of the reactants apart. It's negative where the saddle lies below the gas's level.", "eV": null}, {"quantity": "reverse barrier", "definition": "The energy of the saddle less that of the path's end.", "eV": null}, {"quantity": "adsorption energy", "definition": "The energy of the adsorbed complex less that of the reactants apart. It's negative where the gas binds, before it reacts. Only places near the reacting sites were searched.", "eV": {"r²SCAN+rVV10": -2.21, "HSE06-D3(BJ)": -2.38, "rev-vdW-DF2": -2.07, "RPBE": -1.37}, "agreement": "The slab's 3 methods with dispersion agree on the sign, and span 0.31 eV, or 14% of r²SCAN+rVV10's value. RPBE, without dispersion, has the same sign as r²SCAN+rVV10.", "zero_point_term_to_add_eV": {"r²SCAN+rVV10": 0.04}}, {"quantity": "reaction energy", "definition": "The energy of the path's end less that of the reactants apart. It's negative where the step releases energy. The product is the minimum in which this path ends, and may not be the lowest.", "eV": {"r²SCAN+rVV10": -2.08, "HSE06-D3(BJ)": -2.14, "rev-vdW-DF2": -1.94, "RPBE": -1.18}, "agreement": "The slab's 3 methods with dispersion agree on the sign, and span 0.20 eV, or 10% of r²SCAN+rVV10's value. RPBE, without dispersion, has the same sign as r²SCAN+rVV10.", "zero_point_term_to_add_eV": {"r²SCAN+rVV10": 0.03}}, {"quantity": "reaction energy to the lowest product found", "definition": "The same equation's energy, to the lowest product of a separate search over sites and conformers, which a learned potential proposed and DFT relaxed. No path to that product was calculated. This case's series take this value. Its route or site, before it relaxed: with the molecule's Al brought to a Si atom bonded to three Si, and its Cl to a Si atom bonded to three Si, across the bond between those. In it Si49 is bonded to Si41, Si52, Si48 and Al73; Si52 is bonded to Cl74, Si44, Si43 and Si49; Al73 is bonded to Cl76, Cl75, Si49 and Si50; Cl74 is bonded to Si52.", "eV": {"r²SCAN+rVV10": -2.3, "HSE06-D3(BJ)": -2.44, "rev-vdW-DF2": -2.15, "RPBE": -1.37}, "agreement": "The slab's 3 methods with dispersion agree on the sign, and span 0.29 eV, or 13% of r²SCAN+rVV10's value. RPBE, without dispersion, has the same sign as r²SCAN+rVV10."}], "notes": ["So the search was repeated from another seed. That gave a path whose saddles and end reach -1.94 eV, and whose last energy, with any further reactions, is -1.96 eV. It was less sound or not clearly better, so this record gives the first. The first's last energy is -2.08 eV.", "No rate is given, since the barrier or the vibrations that were calculated don't support one.", "HSE06-D3(BJ)'s exact exchange is on VASP's coarser grid (PRECFOCK = Fast). "], "states": {"about": "All of these are r²SCAN+rVV10's, unless a key names another method. An atom's number is its place in the cell, and a bonded neighbour is any atom within about 1.3 times the sum of the covalent radii, which at a saddle can be a mere contact. Energies count from the surface before the step, with any arriving gas far away. An imaginary wavenumber is from DFT's curvature along a direction that the optimiser's model gave, so its size is roughly a lower limit. An atom's moment is that within its Voronoi cell. A slab's gap and edges are those of the whole thin slab at its k-points, surface states and underside included, so they aren't the material's own. Those points omit Γ, so they can overstate even the slab's gap, and serve only to compare states. Where a molecule has no bound empty level, its LUMO is a state of its box. The dipole is the whole cell's, and is positive where its positive end is on top. Bader's charges are left out where their basins were doubtful, and on a slab with covalent bonds between like atoms, where their signs can mislead. Hirshfeld's are on another scale, and are usually several times smaller. ", "in_order": [{"state": "the surface before the step", "is": "a minimum", "bonded_neighbours_Å": {"Si49": "Si48 2.33, Si41 2.33, Si52 2.34", "Si50": "Si53 2.34, Si42 2.38, Si41 2.38"}, "hirshfeld_charges_e": {"Si49": 0.1, "Si50": -0.08}, "gap_eV": {"r²SCAN+rVV10": 0.44, "HSE06-D3(BJ)": 0.8}, "band_edges_from_the_vacuum_eV": {"r²SCAN+rVV10": {"highest_filled": -5.35, "lowest_empty": -4.9}, "HSE06-D3(BJ)": {"highest_filled": -5.5, "lowest_empty": -4.7}}, "dipole_e_Å": -0.22}, {"state": "the arriving gas", "is": "a molecule of AlCl₃", "lengths_Å": {"Al73–Cl74": 2.06}, "bonded_neighbours_Å": {"Al73": "Cl76 2.06, Cl75 2.06, Cl74 2.06", "Cl74": "Al73 2.06"}, "hirshfeld_charges_e": {"Al73": 0.51, "Cl74": -0.17}, "homo_lumo_gap_eV": {"r²SCAN+rVV10": 6.52, "HSE06-D3(BJ)": 7.16}}, {"state": "the adsorbed complex", "is": "a minimum off the path, the lowest that was found with the gas whole, which may lie at another site", "energy_eV": -2.21, "lengths_Å": {"Al73–Cl74": 2.1, "Al73–Si50": 2.43, "Cl75–Si53": 2.22}, "bonded_neighbours_Å": {"Si50": "Si42 2.34, Si41 2.35, Si53 2.39, Al73 2.43", "Si53": "Cl75 2.22, Si44 2.35, Si45 2.35, Si50 2.39", "Al73": "Cl74 2.10, Cl76 2.10, Cl75 2.41, Si50 2.43", "Cl74": "Al73 2.10", "Cl75": "Si53 2.22, Al73 2.41"}, "hirshfeld_charges_e": {"Si50": -0.06, "Si53": 0.09, "Al73": 0.3, "Cl74": -0.2, "Cl75": 0.0}, "gap_eV": {"r²SCAN+rVV10": 0.61, "HSE06-D3(BJ)": 0.97}, "dipole_e_Å": -0.58, "other_bonds_since_the_reactants": "Si53–Cl75 formed"}, {"state": "the path's start", "is": "a minimum", "energy_eV": -2.05, "lengths_Å": {"Al73–Si50": 2.45, "Cl74–Si49": 2.24, "Al73–Cl74": 2.4}}, {"state": "the saddle", "is": "a saddle", "lengths_Å": {"Al73–Si50": 2.41, "Cl74–Si49": 2.09, "Al73–Cl74": 4.25}, "angles_deg": {"Cl74–Al73–Si50": 74, "Al73–Cl74–Si49": 97}, "bonded_neighbours_Å": {"Si49": "Cl74 2.09, Si41 2.35, Si48 2.36, Si52 2.43", "Si50": "Si41 2.35, Si42 2.36, Si53 2.37, Al73 2.41", "Al73": "Cl75 2.08, Cl76 2.10, Si50 2.41", "Cl74": "Si49 2.09"}, "hirshfeld_charges_e": {"Si49": 0.08, "Si50": -0.06, "Al73": 0.37, "Cl74": -0.12}, "gap_eV": {"r²SCAN+rVV10": 0.52, "HSE06-D3(BJ)": 0.81}, "dipole_e_Å": -0.48}, {"state": "the path's end", "is": "a minimum", "energy_eV": -2.08, "lengths_Å": {"Al73–Si50": 2.53, "Cl74–Si49": 2.08, "Al73–Cl74": 5.7}, "bonded_neighbours_Å": {"Si49": "Cl74 2.08, Si41 2.36, Si48 2.36, Si52 2.43", "Si50": "Si53 2.35, Si42 2.37, Si41 2.38, Al73 2.53", "Al73": "Cl75 2.10, Cl76 2.13, Si50 2.53, Si55 2.58", "Cl74": "Si49 2.08"}, "hirshfeld_charges_e": {"Si49": 0.09, "Si50": -0.05, "Al73": 0.26, "Cl74": -0.11}, "moments_muB": {"cell": 0.0, "Si52": 0.19, "Si53": -0.15}, "gap_eV": {"r²SCAN+rVV10": 0.36, "HSE06-D3(BJ)": 0.68}, "dipole_e_Å": -0.73, "other_bonds_since_the_reactants": "Si55–Al73 formed"}]}, "structures": {"about": "Positions in Å of the reacting groups and the atoms that hold them, with the vacuum along +z. The slab is periodic in its plane, so two bonded atoms may be printed a cell apart. The minima and saddles are r²SCAN+rVV10's.", "the path's start": "Si41 4.16 6.74 13.60; Si42 6.86 9.48 13.79; Si48 1.40 3.97 13.81; Si49 3.34 4.91 14.80; Si50 5.82 7.70 14.96; Si52 4.97 3.17 15.24; Si53 7.42 6.02 14.50; Si55 8.51 10.52 15.14; Al73 4.50 7.72 17.04; Cl74 2.98 5.88 16.79; Cl75 5.37 7.30 18.89; Cl76 3.16 9.37 16.93", "the saddle": "Si41 4.09 6.72 13.71; Si42 6.89 9.48 13.68; Si48 1.40 3.95 13.78; Si49 3.23 4.91 14.94; Si50 5.87 7.72 14.88; Si52 4.92 3.18 15.20; Si53 7.46 6.00 14.52; Si55 8.47 10.49 15.16; Al73 5.64 8.67 17.07; Cl74 2.67 5.64 16.81; Cl75 6.59 8.02 18.80; Cl76 4.32 10.30 17.17", "the path's end": "Si41 4.15 6.78 13.81; Si42 6.87 9.42 13.56; Si48 1.42 3.96 13.77; Si49 3.21 4.94 14.96; Si50 5.94 7.79 15.00; Si52 4.91 3.21 15.17; Si53 7.44 6.06 14.49; Si55 8.44 10.41 15.04; Al73 6.77 9.44 16.74; Cl74 2.58 5.56 16.83; Cl75 7.64 8.65 18.49; Cl76 5.19 10.85 16.92"}, "notes_on_the_results": {"doubts": ["At the saddle none of the step's own bonds is clearly forming or breaking: each is either well beyond a bond's length or little changed by the unstable mode, in which Cl75 moves most. So it's either a very loose saddle or that of another motion on the way, such as a group's turning. Values that rest on it are this path's, and a better path may lie lower."]}, "run_times": ["search for the step's paths with the learned potential PET-MAD and D3(BJ), 2 runs (76 atoms): 2,370 to 3,764 s each on 16 vCPUs (AMD EPYC, Intel Xeon).", "first guesses at the step's saddles with the learned potential PET-MAD and D3(BJ), 2 runs (76 atoms): 229 to 276 s each on 16 vCPUs (AMD EPYC).", "searches for saddles and their ends with a learned potential, and not DFT, 5 runs (76 atoms): 7 to 180 s each on one shared H100.", "turning groups about their bonds, with no energies: 2 s on 4 vCPUs (Intel Xeon).", "relaxations with a learned potential, and not DFT, 3 runs (76 atoms): 19 to 39 s each on one shared H100.", "checks of the proposed structures with the learned potential PET-MAD and D3(BJ), 3 runs (76 atoms): 21 to 331 s each on 8 vCPUs (AMD EPYC, Intel Xeon).", "r²SCAN+rVV10 relaxation in VASP, with the learned potential PET-MAD choosing the steps, 18 runs (72 to 76 atoms): 296 to 1,731 s each on 32 vCPUs (AMD EPYC, Intel Xeon).", "r²SCAN+rVV10 single point in VASP, after a rough start in RPBE, 24 runs (72 to 76 atoms): 548 to 1,651 s each on 32 vCPUs (AMD EPYC, Intel Xeon).", "r²SCAN+rVV10 relaxation of a molecule in VASP, with the learned potential PET-MAD choosing the steps (4 atoms): 78 s on 8 vCPUs (AMD EPYC).", "r²SCAN+rVV10 single point of a molecule in VASP, after a rough start in RPBE (4 atoms): 102 s on 8 vCPUs (AMD EPYC).", "r²SCAN+rVV10 search for saddles and their ends in VASP, with the learned potential PET-MAD choosing the steps, 2 runs (76 atoms): 5,327 to 36,521 s each on 32 vCPUs (AMD EPYC).", "search for the lowest product with the learned potential PET-MAD and D3(BJ) (76 atoms): 259 s on 16 vCPUs (AMD EPYC).", "rev-vdW-DF2 single point in VASP, after a rough start in RPBE, 9 runs (72 to 76 atoms): 405 to 1,216 s each on 16 vCPUs (AMD EPYC, Intel Xeon).", "RPBE single point in VASP, after a rough start in RPBE, 9 runs (72 to 76 atoms): 428 to 684 s each on 16 vCPUs (AMD EPYC, Intel Xeon).", "HSE06-D3(BJ) single point in VASP, after a rough start in RPBE, 10 runs (72 to 76 atoms): 688 to 9,862 s each on 32 vCPUs (AMD EPYC, Intel Xeon).", "rev-vdW-DF2 single point of a molecule in VASP, after a rough start in RPBE (4 atoms): 28 s on 8 vCPUs (AMD EPYC).", "RPBE single point of a molecule in VASP, after a rough start in RPBE (4 atoms): 21 s on 8 vCPUs (AMD EPYC).", "HSE06-D3(BJ) single point of a molecule in VASP, after a rough start in RPBE (4 atoms): 35 s on 8 vCPUs (AMD EPYC).", "rev-vdW-DF2 single point in VASP, after a rough start in RPBE (76 atoms): 852 s on 32 vCPUs (AMD EPYC).", "RPBE single point in VASP, after a rough start in RPBE (76 atoms): 526 s on 32 vCPUs (AMD EPYC).", "r²SCAN+rVV10 force constants by finite differences in VASP, 8 runs (72 to 76 atoms): 1,848 to 7,147 s each on 32 vCPUs (AMD EPYC, Intel Xeon).", "r²SCAN+rVV10 force constants by finite differences in VASP (4 atoms): 658 s on 8 vCPUs (AMD EPYC)."]}